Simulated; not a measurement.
{"formula": "Sc5Ga2As", "space_group": "Amm2", "property": "electric field gradients and quadrupole couplings", "method": {"name": "r²SCAN", "program": "dft", "known_error": "In our tests on 74 crystals, 83 quadrupole couplings of various elements lay typically 10% from the measured ones, and within 25% four times in five, though small ones can be far off."}, "notes": ["The gradients are for atoms at rest. Vzz is the tensor's principal value of largest size. A coupling is the size of eQVzz/h, for the isotope's tabulated quadrupole moment Q (Stone, IAEA, INDC(NDS)-0833, 2021). A site's number counts its element's sites in the structure's order."], "caution": "Some of these results are doubtful; see the notes after them.", "values": {"sites": {"Sc1": {"Vzz_1e21_V_per_m2": -2.57, "asymmetry": 0.39, "isotope": "45Sc", "quadrupole_coupling_size_MHz": 13.7, "highest_NQR_line_MHz": 2.89}, "Sc2": {"Vzz_1e21_V_per_m2": -1.15, "asymmetry": 0.57, "isotope": "45Sc", "quadrupole_coupling_size_MHz": 6.09, "highest_NQR_line_MHz": 1.26}, "Sc3": {"Vzz_1e21_V_per_m2": -4.07, "asymmetry": 0.99, "isotope": "45Sc", "quadrupole_coupling_size_MHz": 21.7, "highest_NQR_line_MHz": 4.15}, "Sc4": {"Vzz_1e21_V_per_m2": -1.8, "asymmetry": 0.99, "isotope": "45Sc", "quadrupole_coupling_size_MHz": 9.56, "highest_NQR_line_MHz": 1.83}, "Sc5": {"Vzz_1e21_V_per_m2": -1.96, "asymmetry": 0.26, "isotope": "45Sc", "quadrupole_coupling_size_MHz": 10.4, "highest_NQR_line_MHz": 2.22}, "Ga1": {"Vzz_1e21_V_per_m2": 7.73, "asymmetry": 0.15, "isotope": "69Ga", "quadrupole_coupling_size_MHz": 32.0, "highest_NQR_line_MHz": 16.0}, "Ga2": {"Vzz_1e21_V_per_m2": 7.17, "asymmetry": 0.19, "isotope": "69Ga", "quadrupole_coupling_size_MHz": 29.6, "highest_NQR_line_MHz": 14.9}, "Ga3": {"Vzz_1e21_V_per_m2": 6.85, "asymmetry": 0.18, "isotope": "69Ga", "quadrupole_coupling_size_MHz": 28.3, "highest_NQR_line_MHz": 14.2}, "As": {"Vzz_1e21_V_per_m2": 6.77, "asymmetry": 0.27, "Vzz_axis": "along a", "isotope": "75As", "quadrupole_coupling_size_MHz": 50.9, "highest_NQR_line_MHz": 25.8}}}, "structure": {"cell": {"a": 5.962, "b": 13.795, "c": 7.948}, "sites": [["Sc", "2a", 0, 0, 0], ["Sc", "2b", 0.5, 0, 0.4799], ["Sc", "4d", 0, 0.1197, 0.3596], ["Sc", "4e", 0.5, 0.1187, 0.116], ["Sc", "8f", 0.2454, 0.167, 0.7397], ["Ga", "2a", 0, 0, 0.6381], ["Ga", "2b", 0.5, 0, 0.8382], ["Ga", "4d", 0, 0.1977, 0.0429], ["As", "4e", 0.5, 0.196, 0.435]], "relaxed_in": "r²SCAN", "starting_structure": "a guess, made by putting other elements into another crystal's structure, and relaxing or resizing it with learned potentials"}, "ground_state": {"method": "r²SCAN", "program": "dft", "energy_above_hull_meV_per_atom": 0, "magnetic_order": "none"}, "notes_on_the_results": {"notes": ["By Löwdin's projections, As's p orbital along the axis of Vzz holds 1.32 electrons, and the two across it 1.40 each on average. These counts move charge from anions to cations, so they compare only between sites with like neighbours, and to about 0.03 electron. In our tests an imbalance of under 0.2 electron followed the gradient poorly.", "At Sc1, Sc2, Sc3, Sc4, Sc5, Ga1, Ga2 and Ga3, a coarser mesh of k-points may change the gradient by up to a quarter, or by 0.04 × 10²¹ V/m² where it is small.", "Where the asymmetry is near 1, Vzz's sign and axis say little."]}, "run_times": {"this_property": ["r²SCAN single point with electric field gradients, 2 runs (16 atoms): 40 s (280 k-points) and 50 s (576 k-points) on 16 vCPUs (Intel Xeon).", "r²SCAN single point (16 atoms, 280 k-points): 40 s on 16 vCPUs (Intel Xeon).", "Together these used 35 vCPU-minutes."]}}